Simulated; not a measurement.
{"formula": "CsCuZrTe2S", "space_group": "Cmcm", "property": "spin–orbit splittings at the band edges", "method": {"name": "r²SCAN with spin–orbit coupling", "program": "dft", "known_error": "In our tests on 11 semiconductors with no atom heavier than tellurium, r²SCAN's split-off energies were typically 5% under the measured ones (in Carrier and Wei, arXiv:cond-mat/0403409), while its gaps are usually too narrow, and its spin splittings have had only one test against measurement (Sakano et al., arXiv:1205.3005)."}, "notes": ["The bands, and so the gap, were made self-consistent with spin–orbit coupling, with no atom moved.", "The remaining notes are on the crystal's structure and ground state.", "r²SCAN+rVV10 puts Cu's and Ag's filled d levels too high, so such a compound's gap is typically 0.6 to 1.1 eV too narrow, and can close."], "values": {"r²SCAN_gap_without_the_coupling_eV": 0.08, "r²SCAN_gap_with_the_coupling_eV": 0.0}, "structure": {"cell": {"a": 4.011, "b": 16.628, "c": 10.243}, "sites": [["Cs", "4c", 0, 0.2726, 0.25], ["Cu", "4c", 0, 0.5254, 0.25], ["Zr", "4a", 0, 0, 0], ["Te", "8f", 0, 0.3782, 0.5532], ["S", "4c", 0, 0.9537, 0.25]], "relaxed_in": "r²SCAN+rVV10", "starting_structure": "a calculated one from the Open Quantum Materials Database"}, "ground_state": {"method": "r²SCAN+rVV10", "program": "dft", "energy_above_hull_meV_per_atom": 28, "magnetic_order": "none"}, "notes_on_the_results": {"notes": ["With the coupling any gap is under 0.05 eV in this functional, so there are no band edges to tell of.", "HSE06 with the coupling keeps a gap, of 0.32 eV.", "The remaining notes are on the crystal's structure and ground state.", "Spin–orbit coupling takes the ground state's density of states at the Fermi level from 0.00 to 0.02 per eV per atom."]}, "run_times": {"this_property": ["r²SCAN single point (12 atoms, 48 k-points): 21 s on 4 vCPUs (Intel Xeon).", "r²SCAN single point (12 atoms, 270 k-points): 16 s on 16 vCPUs (Intel Xeon).", "r²SCAN single point with band energies (12 atoms, 144 k-points, bands at 133 k-points): 10 s on 16 vCPUs (AMD EPYC).", "r²SCAN single point with band energies (12 atoms, 144 k-points, bands at 9 k-points): 52 s on 4 vCPUs (Intel Xeon).", "r²SCAN+SOC single point with band energies (12 atoms, 80 k-points, with a search for the band edges over many further k-points): 26 s on 16 vCPUs (Intel Xeon).", "Together these used 19 vCPU-minutes."]}}